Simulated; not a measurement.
{"formula": "Ba2Zn3Sn5", "space_group": "Ibam", "property": "relaxed structure and formation energy", "method": {"name": "r²SCAN", "program": "dft", "known_error": "On alloys and other crystals with few anions or none in our tests, it missed measured formation enthalpies by 0.05 eV per atom and volumes by 1.5% on average. Its competing phases and elements may have used any of our builds. Put on one zero, their energies agreed within 0.13 meV per atom in nine of ten, but about one magnetic run in fifty ended in another state."}, "notes": ["A learned potential took the relaxation's first steps, and DFT finished it. No distortion of lower symmetry was looked for, except any that an order of spins or orbitals brings, so the crystal may be unstable against one.", "The values with spin–orbit coupling rest on a further run, with no atom moved. All the others leave it out.", "The hull is built from a list of measured and predicted phases of these elements, in the same method. Most of those were relaxed by a learned potential and then loosely by DFT, which in a few left the potential's cell as it was.", "The states at the Fermi level are averaged over about 0.1 eV.", "A label such as Zn1 counts that element's sites, in the structure's order.", "The formation energy is relative to bcc Ba, hcp Zn and grey Sn.", "Our list of phases has no other structure of this formula, so none was compared.", "r²SCAN puts grey tin, the reference for Sn, about 0.1 eV per atom too far below white tin, the metal (against the real difference in Mehl et al., arXiv:2010.07168). So a metal's formation energy can be about 0.1 eV too high for each Sn atom, as our fit to measured intermetallics also finds, with a wide scatter. That changes its energy above the hull only where elemental Sn is a competing phase."], "values": {"formation_energy_eV_per_atom": -0.427, "energy_above_hull_meV_per_atom": 28, "cohesive_energy_eV_per_atom": 2.91, "band_gap_eV": 0.0, "states_at_fermi_level_per_eV_per_atom": 0.27, "unenhanced_sommerfeld_coefficient_mJ_per_K2_per_mol_of_atoms": 0.65, "density_g_per_cm3": 6.5, "volume_Å3_per_atom": 27.2, "magnetic_order": "none", "formation_energy_with_spin_orbit_eV_per_atom": -0.428, "band_gap_with_spin_orbit_eV": 0.0, "states_at_fermi_level_with_spin_orbit_per_eV_per_atom": 0.27, "dimensions_of_bonding": 3, "is_polar": false, "nearest_neighbours_Å": {"Zn–Sn": 2.68, "Ba–Sn": 3.59}, "neighbours": {"Ba": "10 Sn at 3.59 to 3.91 Å and 6 Zn at 3.65 to 3.78 Å [1 more Sn at 4.13 Å]", "Zn1": "4 Sn at 2.78 Å, 2 Zn at 3.49 Å and 4 Ba at 3.65 Å [2 more Sn at 3.64 Å]", "Zn2": "5 Sn (1 at 2.68, 2 at 2.80 and 2 at 2.83 Å) and 4 Ba (1 at 3.75, 1 at 3.76 and 2 at 3.78 Å)", "Sn1": "4 Zn at 2.83 Å, 4 Sn (2 at 3.38 and 2 at 3.49 Å) and 4 Ba at 3.80 Å [distorted cuboctahedron]", "Sn2": "2 Zn at 2.80 Å, 5 Sn (2 at 3.04, 1 at 3.38 and 2 at 3.49 Å) and 4 Ba (2 at 3.71 and 2 at 3.73 Å) [1 more Zn at 3.64 Å]", "Sn3": "3 Zn (1 at 2.68 and 2 at 2.78 Å), 2 Sn at 3.04 Å and 4 Ba (1 at 3.59, 2 at 3.70 and 1 at 3.91 Å) [1 more Ba at 4.13 Å]"}, "lowest_mixture_of_other_formulas": [{"formula": "BaZn2Sn2", "space_group": "P4/nmm", "share_of_atoms": 0.75, "formation_energy_eV_per_atom": -0.467, "structure_is_from": "the Materials Project"}, {"formula": "BaSn2", "space_group": "P-3m1", "share_of_atoms": 0.15, "formation_energy_eV_per_atom": -0.696, "structure_is_from": "the Materials Project"}, {"formula": "Sn", "share_of_atoms": 0.1}], "energy_above_that_mixture_meV_per_atom": 28}, "structure": {"cell": {"a": 11.103, "b": 14.032, "c": 6.983}, "sites": [["Ba", "8j", 0.2411, 0.1254, 0], ["Zn", "4a", 0, 0, 0.25], ["Zn", "8j", 0.1287, 0.3778, 0], ["Sn", "4b", 0.5, 0, 0.25], ["Sn", "8g", 0, 0.2594, 0.25], ["Sn", "8j", 0.1302, 0.8851, 0]], "relaxed_in": "r²SCAN", "before_relaxation": {"source": "a calculated one from the Alexandria database", "space_group": "Ibam", "cell": {"a": 11.184, "b": 14.181, "c": 7.049}, "sites": [["Ba", "8j", 0.2413, 0.1254, 0], ["Zn", "4a", 0, 0, 0.25], ["Zn", "8j", 0.1288, 0.378, 0], ["Sn", "4b", 0.5, 0, 0.25], ["Sn", "8g", 0, 0.2596, 0.25], ["Sn", "8j", 0.1294, 0.8848, 0]]}}, "notes_on_the_results": {"notes": ["The relaxed crystal is itself among the listed phases, one from Alexandria.", "No lower state came from starting with parallel spins.", "Its electrons could fill whole bands, but these overlap the next by at least 0.94 eV."]}, "run_times": {"relaxation_and_ground_state": ["The learned potential PET-MAD, first guess at the structure, which DFT may not use (20 atoms): 15 s on 4 vCPUs (AMD EPYC).", "r²SCAN single point (20 atoms, 24 k-points, spin-polarised): 3 s on one H100 GPU.", "r²SCAN single point, 4 runs (20 atoms): from 15 s (72 k-points, light settings) to 58 s (192 k-points) on 4 vCPUs, summing to 2.6 min.", "r²SCAN relaxation (20 atoms, 96 k-points, 5 steps): 5 s on one H100 GPU.", "r²SCAN single point with band energies (20 atoms, 96 k-points, bands at 76 k-points): 2.8 min on 4 vCPUs (Intel Xeon Platinum 8124M).", "r²SCAN single point with density of states (20 atoms, 45 k-points, 360-point k-mesh for the density of states): 1.9 min on 4 vCPUs (Intel Xeon Platinum 8259CL).", "r²SCAN+SOC single point with density of states (20 atoms, 45 k-points, 360-point k-mesh for the density of states): 43 s on 16 vCPUs (AMD EPYC).", "Together these used 41 vCPU-minutes and 7 s of an H100."]}}